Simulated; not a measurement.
{"formula": "SrHfSe3", "space_group": "Pnma", "property": "refractive index and optical absorption", "method": {"name": "r²SCAN+rVV10 by independent particles, moved to HSE06's gap, without excitons, local fields, phonons or spin–orbit coupling", "program": "dft", "known_error": "In our tests on 54 crystals with direct gaps over 1.2 eV, it missed the refractive index measured below the gap by 3% on average, while Abbe numbers were about a quarter too high, and absorption near the edge was often only half the measured."}, "caution": "Some of these results are doubtful; see the notes after them.", "structure": {"cell": {"a": 8.936, "b": 3.94, "c": 14.459}, "sites": [["Sr", "4c", 0.0608, 0.25, 0.1779], ["Hf", "4c", 0.3306, 0.25, 0.9433], ["Se", "4c", 0.2101, 0.25, 0.7825], ["Se", "4c", 0.3387, 0.25, 0.5123], ["Se", "4c", 0.4807, 0.25, 0.1072]], "relaxed_in": "r²SCAN+rVV10", "starting_structure": "a calculated one from the Alexandria database"}, "values": {"refractive_index_at_long_wavelengths": 2.79, "electronic_permittivity": 7.81, "refractive_index_at_589_nm": 3.21, "refractive_index_at_589_nm_by_polarisation": {"along a": 3.06, "along b": 3.49, "along c": 3.06}, "birefringence_at_long_wavelengths": 0.184, "birefringence_at_589_nm": 0.433, "abbe_number": null, "onset_of_direct_absorption_at_1_per_μm_eV": 1.82, "onset_above_band_gap_eV": 0.93, "onset_of_direct_absorption_at_10_per_μm_eV": 2.84, "direct_absorption_at_589_nm_per_μm": 2.3, "efficiency_of_an_ideal_solar_cell_0.5_μm_thick_by_direct_absorption_percent": 13.8}, "ground_state": {"method": "r²SCAN+rVV10", "program": "dft", "energy_above_hull_meV_per_atom": 2, "magnetic_order": "none"}, "notes_on_the_results": {"notes": ["Every transition is moved up by 0.37 eV, which makes the least direct gap 0.89 eV, as in HSE06. That is also its band gap.", "The transition across r²SCAN+rVV10's least direct gap, at Γ, is forbidden or nearly so: its Kane energy 2|p|²/m is under 0.01 eV. The first transition at that point whose mean Kane energy is 1 eV or more lies 1.28 eV higher.", "Direct absorption that is under 1 per μm, but can still matter in a thick piece, begins at the least direct gap of 0.89 eV.", "Some polarisation reaches 1 per μm at 1.55 eV, and at 2.05 eV all of them do, a spread of 0.50 eV. By axis, it is first reached at 1.86 eV along a, 1.55 eV along b and 2.05 eV along c.", "Up to 8 eV, the mean ε₂, smoothed by 0.1 eV, has peaks of 11 at 3.4 eV and 8.9 at 6.8 eV.", "Light of 589 nm lies above the direct gap, so the index there is the real part of a complex one, which we haven't tested and which can change fast with the wavelength. The mean index rises by 0.1876 from 656 to 486 nm, for an Abbe number of 11.8, which doesn't count, since the crystal absorbs at or near those wavelengths.", "Sunlight (AM1.5G) offers 52.1 mA/cm² above the band gap of 0.89 eV, of which a film 500 nm thick on a mirror, with no reflection at its front, absorbs 25.8. With only the radiative loss of a perfect absorber with that gap, a film's efficiency would be 13.8%.", "Spin–orbit coupling, which is left out, narrows the least direct gap by 0.07 eV, and may move the onsets by as much.", "The onsets share the error of HSE06's gap. In our tests on 27 semiconductors to which it gave under 1 eV, HSE06 missed the measured gap by 0.2 eV on average.", "The remaining notes are on the crystal's structure and ground state.", "At its size, the gap in r²SCAN+rVV10 is typically 20 to 40% too narrow, by our tests, and can be under half the real one."]}, "run_times": {"this_property": ["HSE06 single point with band energies (20 atoms, 32 k-points, bands at 2 k-points): 45 s on 32 vCPUs (AMD EPYC).", "r²SCAN+rVV10 single point with independent-particle optics (20 atoms, 72 k-points, 301 bands, k·p interpolation between the k-points): 78 s on 16 vCPUs (AMD EPYC).", "r²SCAN+rVV10 single point with independent-particle optics (20 atoms, 72 k-points, 1 k-point for the optics, 70 empty bands): 32 s on 16 vCPUs (AMD EPYC).", "Together these used 53 vCPU-minutes."]}}